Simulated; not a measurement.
{"formula": "SrCaMn2O6", "space_group": "I-42m", "property": "band gap and magnetic moments under pressure", "method": {"name": "r²SCAN+U (U = 1.7 eV on Mn), from cells of slightly less and more volume with the shape and atoms relaxed, at 0 K", "program": "dft", "known_error": "In our tests of r²SCAN on nine mostly stiff crystals without moments, the gap's dE/d ln V was on average 1.0 eV from the measured one and its dE/dP 7 meV per GPa, though a soft crystal's error per GPa can be many times that, and those tests say nothing of a magnet's slopes."}, "notes": ["The remaining notes are on the crystal's structure and ground state.", "In our tests on oxides, the gap in r²SCAN with a U missed measured ones by 0.5 eV on average, and was about as often too wide as too narrow.", "r²SCAN+U can choose the wrong magnetic order, or give one to a crystal that really has none."], "caution": "Some of these results are doubtful; see the notes after them.", "values": {"gap_slope_with_pressure_meV_per_GPa": 24.7, "gap_slope_with_log_volume_eV": -4.73, "least_direct_gap_slope_with_log_volume_eV": -4.71, "log_moment_slope_with_log_volume": 0.48, "hydrostatic_bulk_modulus_GPa": 191}, "structure": {"cell": {"a": 5.289, "c": 7.616}, "sites": [["Sr", "2a", 0, 0, 0], ["Ca", "2b", 0, 0, 0.5], ["Mn", "4d", 0, 0.5, 0.25], ["O", "4c", 0, 0.5, 0], ["O", "8i", 0.2106, 0.2106, 0.2585]], "relaxed_in": "r²SCAN+U (U = 1.7 eV on Mn)", "starting_structure": "a calculated one from the Materials Project"}, "ground_state": {"method": "r²SCAN+U", "program": "dft", "energy_above_hull_meV_per_atom": 44, "band_gap_eV": 1.08, "magnetic_order": "antiferromagnetic"}, "notes_on_the_results": {"notes": ["With 2% less and more volume (steps of 0.02 in ln V), and the shape and atoms relaxed, in the same magnetic order, the pressure changes by +4.00 and −3.64 GPa, which is a bulk modulus of 191 GPa. Each 1% of volume changes a by 0.35% and c by 0.30%.", "The r²SCAN+U gap changes by +95 meV when squeezed and by −94 meV when stretched, so dE/d ln V is −4.73 eV and dE/dP is 24.7 meV per GPa.", "The gap stays direct, so the least direct gap has nearly the same slope.", "The integral of the spin density's size, which is 0.61 μB per atom, changes by −0.93% when squeezed and by +0.99% when stretched, so d ln m/d ln V is 0.48.", "Its elastic constants didn't settle whether the structure is mechanically stable, and these results are for it with its symmetry kept.", "The remaining notes are on the crystal's structure and ground state.", "In rougher runs, whose k-points may differ, another magnetic order lies only 1.9 meV per Mn above the one that is given, and has a gap in r²SCAN+U that is about 0.3 eV narrower."]}, "run_times": {"this_property": ["r²SCAN+U relaxation in a fixed cell, 5 runs (10 atoms, 7×7×7 k-mesh, spin-polarised): from 7 s (2 steps) to 17 s (3 steps) on 16 vCPUs (AMD EPYC), summing to 58 s.", "r²SCAN+U single point with band energies, 3 runs (10 atoms, 7×7×7 k-mesh, bands at 55 k-points, spin-polarised): 9 to 11 s each on 16 vCPUs (AMD EPYC), summing to 30 s.", "Together these used 23 vCPU-minutes."]}}